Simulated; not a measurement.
{"formula": "Rb2CaPu3O12", "space_group": "P-1", "property": "orbital make-up of the electronic states", "method": {"name": "r²SCAN+U (U = 1 eV on Pu), with Löwdin's projections of the states", "program": "dft", "known_error": "We haven't tested it with a U on an f shell, and without a U another choice of orbitals often changes a share by 10 to 60% of itself, and typically moves a centre by 0.1 eV, or by 0.3 for an early metal's d and 0.7 for a metal's p."}, "notes": ["The DFT code projects the states on free atoms' orbitals, made orthogonal by Löwdin's method, and our own script averages over energy, so counts and shares are approximate.", "A shell's centre is the mean energy of the middle 80% of its filled states, over all its element's atoms, and its marks are the means around their 10% and 90% points. Its count includes its share of the bonds, so a formally empty shell has one too.", "What a shell has below the lowest energy that is counted, as in the 2s bands of N, O and F, is left out, so its count can be short.", "Energies are from the valence-band top, and states are counted down to −12 eV, or −17 for Rb 4p. A shell may have gaps between its marks, so its centre is a mean and needn't be a level. Weight in a distant band can pull a mark far out, and the centre too.", "The U lowers the filled states of the shell that it acts on and raises the empty ones, so these figures depend on its size.", "In reality the 5f states of Pu are much changed by spin–orbit coupling and by correlation, which are left out, so their figures are only a rough guide.", "The shares of the highest filled and the lowest empty state are means over any states that are degenerate with them. Those within 0.3 eV can differ, since a flatter band nearby can outweigh that state.", "The rest of the states lies in shells that aren't named, such as most elements' outer s, or in no orbital, as between the atoms. Most metals' empty p shells aren't projected on, so their neighbours' counts and shares take in part of that weight.", "The empty d shell of Ca is projected on for the shares, and not for the counts.", "The d shells of Ca and Pu are wide enough to take in part of the neighbours' states, so their weight in the filled states can be too high.", "These states are calculated without spin–orbit coupling, which would split Rb 4p.", "The remaining notes are on the crystal's structure and ground state.", "With spin–orbit coupling a gap in r²SCAN+U is usually too narrow, so it needn't be nearer the real one than the gap without.", "r²SCAN+U can choose the wrong magnetic order, or give one to a crystal that really has none.", "With a U, an order of the f orbitals can distort a crystal far more than it really does."], "caution": "The crystal's structure or ground state is in some doubt; see the notes after the results.", "values": {"filled_shells": {"Rb 4p": {"electrons_per_atom": 6.0, "centre_eV": -9.26, "lower_mark_eV": -9.3, "upper_mark_eV": -9.2}, "Pu 6d": {"electrons_per_atom": 1.6, "centre_eV": -3.6, "lower_mark_eV": -4.4, "upper_mark_eV": -2.3}, "Pu 5f": {"electrons_per_atom": 4.8, "centre_eV": -2.04, "lower_mark_eV": -3.4, "upper_mark_eV": -0.6}, "O 2p": {"electrons_per_atom": 4.5, "centre_eV": -2.49, "lower_mark_eV": -4.1, "upper_mark_eV": -0.7}}, "shares_within_0.3_eV_of_the_valence_band_top_percent": {"O 2p": 56, "Pu 5f": 37, "Pu 6d": 1, "Ca 3d": 1, "the rest": 5}, "shares_within_0.3_eV_of_the_conduction_band_bottom_percent": {"Pu 5f": 87, "O 2p": 10, "the rest": 2}, "shares_of_the_highest_filled_state_percent": {"O 2p": 56, "Pu 5f": 38, "the rest": 6}, "shares_of_the_lowest_empty_state_percent": {"Pu 5f": 92, "O 2p": 5, "the rest": 2}, "other_spins_edge_below_the_valence_band_top_eV": 0.21, "other_spins_edge_above_the_conduction_band_bottom_eV": 0.16, "top_and_bottom_have_opposite_spins": false}, "structure": {"cell": {"a": 6.913, "b": 7.525, "c": 7.735, "alpha": 118.64, "beta": 91.46, "gamma": 114.86}, "sites": [["Rb", "2i", 0.4032, 0.2902, 0.625], ["Ca", "1a", 0, 0, 0], ["Pu", "1c", 0, 0.5, 0], ["Pu", "1d", 0.5, 0, 0], ["Pu", "1g", 0, 0.5, 0.5], ["O", "2i", 0.0862, 0.6567, 0.3544], ["O", "2i", 0.1007, 0.2987, 0.337], ["O", "2i", 0.2073, 0.8592, 0.0889], ["O", "2i", 0.2278, 0.4471, 0.0001], ["O", "2i", 0.3463, 0.7144, 0.7095], ["O", "2i", 0.3631, 0.1334, 0.9393]], "relaxed_in": "r²SCAN+U (U = 1 eV on Pu)", "starting_structure": "a calculated one from the Alexandria database"}, "ground_state": {"method": "r²SCAN+U", "program": "dft", "energy_above_hull_meV_per_atom": 38, "magnetic_order": "ferrimagnetic"}, "notes_on_the_results": {"notes": ["The highest energy at which Rb 4p holds most of the states is −9.11 eV, and the next band begins 4.45 eV above that.", "The remaining notes are on the crystal's structure and ground state.", "The crystal's relaxation moved far from the starting structure.", "The crystal's relaxation began in space group R-3m with 18 atoms in the primitive cell, and didn't keep that symmetry.", "The ground state's moments on plutonium are the spins alone, without the orbital moments that spin–orbit coupling brings. The real moments on plutonium, and their order, may be quite different, or they may vanish.", "The electrons with a U may settle in several states, and this is the lowest that a search found in this cell."]}, "run_times": {"this_property": ["r²SCAN+U single point with density of states, 2 runs (18 atoms, 80 k-points, 810-point k-mesh for the density of states, spin-polarised): 3.2 to 3.9 min each on 16 vCPUs (Intel Xeon).", "Of these, the runs added for the analysis of the shells (methods run: r²SCAN+U) used 52 vCPU-minutes.", "Of these, the runs added for the analysis of the band edges (methods run: r²SCAN+U) used 62 vCPU-minutes.", "A calculation may also rest on runs that weren't added for it."]}}